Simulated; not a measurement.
{"formula": "DyVO4", "space_group": "I4_1/amd", "property": "the gap and the moments in a hybrid functional", "method": {"name": "a hybrid functional, starting from the crystal as relaxed in r²SCAN", "program": "dft", "settings": {"hybrid": "r2SCANh"}, "run_in": "r²SCANh", "as_run": ["The DFT code calculated the crystal as relaxed in r²SCAN, with no atom moved, in r²SCANh, which has 10% exact exchange at every range, with the rest of exchange and correlation from r²SCAN."], "in_general": "Bands and any moments are made self-consistent in the hybrid from the ground state's magnetic order, with atoms held and without spin–orbit coupling. The less a crystal screens, the more exact exchange it needs. In our tests against 125 nonmagnetic solids' measured gaps, HSE06 was mostly nearer where PBE0 gave under 5 eV, which averaged 0.5 too wide. PBE0 was nearer above. Beyond 6.5 eV both fell short. The DFT code gives the levels and the moments, and our own scripts find the band edges among them.", "caveats": ["The 4f electrons of Dy are held in the core, so these bands lack their levels, some of which may really lie inside a gap.", "Our PAW files hold the 4f electrons of Dy in the core, as those of a trivalent ion, so its 4f moments and levels are left out unless a method treats that shell by name."]}, "notes": ["The DFT code calculated the crystal as relaxed in r²SCAN, with no atom moved, in r²SCANh, which has 10% exact exchange at every range, with the rest of exchange and correlation from r²SCAN.", "The 4f electrons of Dy are held in the core, so these bands lack their levels, some of which may really lie inside a gap."], "structure": {"origin_choice": 2, "cell": {"a": 7.121, "c": 6.269}, "sites": [["Dy", "4a", 0, 0.75, 0.125], ["V", "4b", 0, 0.25, 0.375], ["O", "16h", 0, 0.066, 0.2007]], "relaxed_in": "r²SCAN", "starting_structure": "a measured one from the Crystallography Open Database"}, "values": {"band_gap_by_r²SCANh_in_eV": 4.2}, "notes_on_the_results": {"notes": ["Band gap (r²SCANh): 4.20 eV, direct, at Γ. r²SCAN's own gap is 3.34 eV, and direct."]}, "run_times": {"this_calculation": ["r²SCANh single point with band energies (12 atoms, 32 k-points, bands at 1 k-point): 15 s on 16 vCPUs (Intel Xeon)."]}}